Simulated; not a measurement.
{"formula": "LiAg3Ru2O6", "space_group": "C2/m", "property": "relaxed structure and formation energy", "method": {"name": "r²SCAN", "program": "dft", "known_error": "On oxides and halides in our tests, it missed measured formation enthalpies by 0.07 eV per atom and volumes by 1% on average. Its competing phases and elements may have used one too. Put on one zero, their energies agreed within 0.13 meV per atom in nine of ten, but about one magnetic run in fifty ended in another state."}, "notes": ["A learned potential took the relaxation's first steps, and DFT finished it. No distortion of lower symmetry was looked for, except any that an order of spins or orbitals brings, so the crystal may be unstable against one.", "The hull is built from a list of measured and predicted phases of these elements, in the same method. Most of those were relaxed by a learned potential and then loosely by DFT, which in a few left the potential's cell as it was.", "In our tests the cohesive energies of 22 transition metals missed by 0.4 eV per atom on average, and a compound carries its elements' errors in proportion.", "A label such as Ag1 counts that element's sites, in the structure's order.", "The formation energy is relative to bcc Li, fcc Ag, hcp Ru and O₂ molecules.", "Our list of phases has no other structure of this formula, so none was compared.", "Without a U, r²SCAN can turn an insulating oxide or halide with moments into a metal.", "The calculation leaves out spin–orbit coupling, which is strong on Ru, and can change or remove the moments, and with them the order and any gap.", "r²SCAN can give a metal moments that are too large, or that the real one lacks, and can choose the wrong order."], "caution": "Some of these results are doubtful; see the notes after them.", "structure": {"cell": {"a": 5.174, "b": 8.957, "c": 6.569, "beta": 105.13}, "sites": [["Li", "2a", 0, 0, 0], ["Ag", "2d", 0, 0.5, 0.5], ["Ag", "4h", 0, 0.1682, 0.5], ["Ru", "4g", 0, 0.3331, 0], ["O", "4i", 0.4059, 0, 0.1684], ["O", "8j", 0.1187, 0.1742, 0.8318]], "relaxed_in": "r²SCAN", "before_relaxation": {"source": "a measured one from the Crystallography Open Database", "space_group": "C2/m", "cell": {"a": 5.226, "b": 9.036, "c": 6.527, "beta": 105.72}, "sites": [["Li", "2a", 0, 0, 0], ["Ag", "2d", 0, 0.5, 0.5], ["Ag", "4h", 0, 0.1766, 0.5], ["Ru", "4g", 0, 0.3337, 0], ["O", "4i", 0.39, 0, 0.152], ["O", "8j", 0.102, 0.1766, 0.836]]}}, "values": {"formation_energy_eV_per_atom": -0.962, "energy_above_hull_meV_per_atom": 0, "cohesive_energy_eV_per_atom": 4.28, "band_gap_eV": 0.0, "states_at_fermi_level_per_eV_per_atom": 0.11, "unenhanced_sommerfeld_coefficient_mJ_per_K2_per_mol_of_atoms": 0.27, "density_g_per_cm3": 7.1, "volume_Å3_per_atom": 12.25, "magnetic_order": "ferromagnetic", "kind_of_order_is_decided_in_this_method": false, "net_moment_μB_per_formula_unit": 4.0, "dimensions_of_bonding": 3, "is_polar": false, "nearest_neighbours_Å": {"Ru–O": 1.99, "Li–O": 2.09, "Ag–O": 2.1}, "neighbours": {"Li": "6 O (4 at 2.09 and 2 at 2.10 Å) [LiO₆ octahedron, angles 84 to 96°]", "Ag1": "2 O at 2.10 Å (180° apart) and 6 Ag (2 at 2.97 and 4 at 2.99 Å)", "Ag2": "2 O at 2.10 Å (177° apart) and 6 Ag (3 at 2.97, 2 at 2.99 and 1 at 3.01 Å)", "Ru": "6 O (4 at 1.99 and 2 at 2.00 Å) [RuO₆ octahedron, angles 83 to 94°]", "O1": "2 Ru at 1.99 Å, 1 Li at 2.10 Å and 1 Ag at 2.10 Å", "O2": "2 Ru at 1.99 and 2.00 Å, 1 Li at 2.09 Å and 1 Ag at 2.10 Å"}, "shortest_distances_of_other_pairs_Å": {"Li–Ru": 2.98, "Ru–Ru": 2.99, "Ag–Ru": 3.6, "Li–Ag": 3.61}, "lowest_mixture_of_other_formulas": [{"formula": "LiRuO3", "space_group": "Pnna", "share_of_atoms": 0.417, "formation_energy_eV_per_atom": -1.48, "structure_is_from": "our own calculations"}, {"formula": "Ag3O", "space_group": "P-31m", "share_of_atoms": 0.333, "formation_energy_eV_per_atom": -0.128, "structure_is_from": "the Materials Project"}, {"formula": "RuO2", "space_group": "P4_2/mnm", "share_of_atoms": 0.25, "formation_energy_eV_per_atom": -1.193, "structure_is_from": "the Materials Project"}], "energy_above_that_mixture_meV_per_atom": -4}, "measured": ["Measured at 298 K: a = 5.226 Å, b = 9.036 Å, c = 6.527 Å and β = 105.72° (Bette et al., Dalton Transactions, 2019; COD 7700109). The relaxed volume is 0.9% smaller. In the measured cell, the relaxed fractional coordinates put every atom within 0.12 Å of its measured place. One Ag atom's 2 nearest O in the measured crystal lie at a mean of 2.19 Å, and in the relaxed one the same atoms lie at a mean of 2.10 Å. Either the calculation or the measurement may be at fault, since published coordinates are often much less sure than the cell.", "Measured: band gap 0.1 eV (powder, optical conductivity).", "Measured: volume 12.36 Å³/atom (298 K, diffraction)."], "notes_on_the_results": {"notes": ["The states at the Fermi level are averaged over about 0.1 eV. Its bands overlap so little that this average may be what gives it most of them, so they and the Sommerfeld coefficient are only rough.", "Through its 6 O, Li shares edges with 6 Ru. Through its 6 O, Ru shares edges with 3 Li and 3 Ru. That count leaves out Ag.", "The relaxed crystal is itself among the listed phases, and the Materials Project or the COD lists a sample in its space group.", "The magnetic order is undecided, since the lowest states are too close to rank with confidence.", "It has no gap, as the valence and conduction bands overlap, by at least 0.20 eV."]}, "run_times": {"relaxation_and_ground_state": ["r²SCAN single point, 11 runs (12 atoms): from 11 s (135 k-points, light settings) to 24 s (135 k-points, spin-polarised, light settings) on 4 vCPUs (AMD EPYC), summing to 3.0 min.", "r²SCAN single point, 12 runs (spin-polarised): from 10 s (24 atoms, 72 k-points, light settings) to 2.0 min (48 atoms, 180 k-points) on 16 vCPUs (AMD EPYC), summing to 5.3 min.", "r²SCAN relaxation, 3 runs (spin-polarised): from 26 s (12 atoms, 300 k-points, 8 steps) to 76 s (48 atoms, 36 k-points, 7 steps) on 16 vCPUs (AMD EPYC), summing to 2.5 min.", "r²SCAN single point with band energies, 6 runs (12 atoms, 720 k-points, spin-polarised): from 24 s (bands at 17 k-points) to 64 s (bands at 449 k-points) on 16 vCPUs (AMD EPYC), summing to 3.3 min.", "Together these used 3.1 vCPU-hours."]}}